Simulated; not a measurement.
{"formula": "BiSe", "space_group": "P-3m1", "property": "a calculation that gave no result", "of": {"calculation": "the Boltzmann equation for a metal", "settings": {"spin-orbit": true, "functional": "PBEsol"}}, "method": {"name": "An attempt at harmonic phonons and their coupling to the electrons by linear response in PBEsol, with spin–orbit coupling, and then at the Boltzmann equation", "program": "dft"}, "caution": "The crystal's structure or ground state is in some doubt; see the notes after the results.", "structure": {"cell": {"a": 4.211, "c": 23.486}, "sites": [["Bi", "2c", 0, 0, 0.1227], ["Bi", "2d", "1/3", "2/3", 0.2838], ["Bi", "2d", "1/3", "2/3", 0.5375], ["Se", "2c", 0, 0, 0.3495], ["Se", "2d", "1/3", "2/3", 0.0585], ["Se", "2d", "1/3", "2/3", 0.7958]], "relaxed_in": "r²SCAN+rVV10", "starting_structure": "a calculated one from the Materials Project"}, "ground_state": {"method": "r²SCAN+rVV10", "program": "dft", "energy_above_hull_meV_per_atom": 5, "magnetic_order": "none"}, "notes_on_the_results": {"notes": ["It was stopped before it finished.", "The remaining notes are on the crystal's structure and ground state.", "Learned potentials relaxed some other structures of this formula and put them higher, and DFT didn't calculate them, so one may still be lower.", "The ground state's bands, in r²SCAN+rVV10, touch or overlap only slightly, and that functional can close a real gap."]}, "run_times": {"this_calculation": ["PBEsol single point (12 atoms, 36 k-points): 9 s on 4 vCPUs (AMD EPYC).", "PBEsol relaxation, 2 runs (12 atoms): 16 s (144 k-points, 8 steps) and 16 s (288 k-points, 5 steps) on 16 vCPUs (AMD EPYC).", "PBEsol+SOC DFPT electron–phonon coupling with its ground state, Boltzmann resistivity and Eliashberg equations, unfinished (12 atoms, 243 k-points, 9-point q-mesh): 20 h on 60 vCPUs (Intel Xeon).", "Together these used 1200 vCPU-hours."]}}